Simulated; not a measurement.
{"material": "amorphous Y₂O₃", "defect": "Bi in place of Y", "method": "These results are calculated by density functional theory, in the hybrid HSE06 unless a key names another functional. The film is modelled by 6 periodic cells, with no surface, which were chosen from 12 for a low energy and a wide gap. First the learned potential PET-MAD-S 1.6 quenched them from the melt at about 600 K/ps, with springs to keep hot anions from pairing. r²SCAN then aged each by keeping whichever of over 100 local disturbances lowered it, and r²SCAN+rVV10 relaxed it to zero stress. Plain r²SCAN then relaxed its atoms once more. Each site is a random Y atom of a cell. The film only relaxes about the defect, and isn't melted or annealed with it, so an impurity that was there during growth may be bonded otherwise. Our plane-wave PAW DFT code relaxed each charge at fixed volume and spin, first in r²SCAN (500 eV) from distorted starts and from the neighbouring charges' structures, and then in HSE06 (450 eV) from the best of those, at the k-point (¼, ¼, ¼), with Γ too for the band edges. Spin–orbit coupling and zero-point motion are left out. Charged cells have Kumagai and Oba's correction, and vertical levels that of Gake et al., both in our own code, with the film's dielectric constants from perturbation theory in r²SCAN, at Γ in one to three of its cells.", "known_error": "In our tests, mostly on vacancies, H and main-group guests in oxides and nitrides, a site's thermodynamic level in HSE06 moved by 0.05 eV in VASP at the same structures (root mean square), by 0.2 in a cell four times as large, and by 0.2 with 60% more starts, which moved a mean of six sites by 0.1. Most hardly moved, and a few by 1 eV or more. Those starts moved HSE06's vertical levels by 0.4 eV, and formation energies in both HSE06 and r²SCAN by 0.2, apart from two sites in Si₃N₄. Where we compared them, HSE06's gaps of such cells lay from about 1.5 eV under measured ones (SiO₂ and AlN) to about 1 over (Nb₂O₅), so whether a level near an edge is in a real film's gap isn't settled.", "check_against_measurements": "In HSE06, eleven vertical levels in amorphous oxides were 0.9 eV from measured absorption, photoemission and detrapping energies (root mean square), which misses our bar of 0.6, though an absorption also has the attraction that these leave out. The error in a change was 1.2 eV, against 2.1 for predicting none. HSE06's thermodynamic levels in two silicate glasses failed against redox potentials in melts: under 80% of pairs were in order, and changes were worse than predicting none. A melt compensates each charge and these cells don't, and the errors follow the defect's charge, by about 1 eV for each unit.", "definitions": "A level is the Fermi level at which two relaxed charges are equal in energy, whatever barrier lies between them. A vertical level keeps the atoms of its first charge, and has no attraction between electron and hole. Each method's edges are its own highest filled and lowest empty levels of the same cell with nothing added. They can be tail states, and they and the film's own traps can lie on the miscoordinated atoms that a fast quench leaves. U is the level at which a charge gains an electron less that at which it loses one. It is given only at sites where every carrier is on or beside the defect, and the spin on the Bi changes in both steps with no bond between anions made or broken, so its mean needn't be the difference of the mean levels. A carrier counts as spread if under about half of it lies in a sphere of 15 atoms' volume. So small a cell can't hold a shallow, hydrogen-like state. A state with no unpaired electron is spin-restricted. Each method has its own state of each charge, which is the lowest that it found, except that one with a spread carrier has to be 0.7 eV lower to count, and one with a carrier trapped elsewhere 0.5 eV. Charges that weren't tried can be lower, as the film itself can trap further carriers. A bond is any contact within 0.45 Å of the covalent radii's sum that no third atom bridges at over 80°. Formation energies have the Fermi level at the method's own valence edge, and exchange atoms with rhombohedral Bi and hcp Y. They leave out what the glass itself gained, where undoing the defect shows a gain. If the Bi held all the change, its formal valence would be the charge plus 3. An atom's spin or share is that in its Voronoi cell.", "charges_tried": ["+2", "+1", "0", "−1"], "site": "2 of 6", "place_angstrom": [1.9, -1.37, 5.56], "bonds_of_the_Y_that_was_there_in_r2scan": "O at 2.18, O at 2.24, O at 2.25, O at 2.36, O at 2.41, O at 2.62 Å", "the_host_cells_atoms_by_number_of_bonds_in_r2scan": {"O": {"3": 4, "4": 47, "5": 11, "6": 1}, "Y": {"5": 3, "6": 27, "7": 12}}, "structure_before_relaxing_made_from_the_r2scan_host": {"lattice_angstrom": [[11.455, 0.092, 0.089], [0.092, 11.572, -0.126], [0.09, -0.124, 11.455]], "positions_angstrom": {"O1": [4.15, 7.59, 1.45], "O2": [3.32, 0.15, 6.39], "O3": [8.5, 4.75, 6.51], "O4": [3.83, 10.41, 1.2], "O5": [8.92, -0.12, 9.25], "O6": [6.04, 8.79, 7.03], "O7": [9.26, 0.54, 0.74], "O8": [3.21, 8.21, 4.24], "O9": [7.37, 13.41, 3.68], "O10": [1.26, 9.61, 11.35], "O11": [6.5, 11.57, 6.21], "O12": [5.16, 11.05, 3.72], "O13": [8.3, 5.73, 9.24], "O14": [3.01, 2.7, 5.67], "O15": [9.29, 10.28, 6.3], "O16": [1.17, 6.9, 1.52], "O17": [6.45, 7.54, 3.89], "O18": [9.6, 9.3, 11.13], "O19": [0.4, 8.62, 5.49], "O20": [8.01, 2.88, 9.54], "O21": [9.29, 7.41, 6.0], "O22": [3.98, 9.68, 9.86], "O23": [5.86, 2.96, 6.08], "O24": [5.26, 3.22, 8.71], "O25": [3.63, 4.9, 2.21], "O26": [6.92, 2.19, 1.05], "O27": [11.32, 3.53, 6.54], "O28": [2.97, 9.13, 7.36], "O29": [8.6, 8.38, 8.49], "O30": [8.04, 9.95, 3.77], "O31": [5.69, 5.8, 7.68], "O32": [11.65, 6.33, 7.05], "O33": [6.07, 7.44, 9.97], "O34": [3.59, 5.32, 4.93], "O35": [9.76, 6.69, 3.42], "O36": [2.46, 3.6, 8.33], "O37": [0.7, 0.8, 0.2], "O38": [7.3, 8.3, 1.05], "O39": [4.67, 4.47, 11.12], "O40": [4.44, 2.32, 3.11], "O41": [-0.59, 4.27, 9.55], "O42": [10.25, 3.59, 0.99], "O43": [6.17, 0.18, 9.04], "O44": [7.22, 5.12, 11.94], "O45": [0.8, 5.19, 4.1], "O46": [1.7, 10.59, 3.31], "O47": [2.89, 6.92, 9.91], "O48": [2.9, 0.8, 9.14], "O49": [0.15, 7.43, 9.55], "O50": [6.61, 10.89, 0.46], "O51": [6.46, 4.93, 3.2], "O52": [9.55, 3.8, 3.85], "O53": [9.9, 0.8, 3.59], "O54": [0.5, 0.48, 5.97], "O55": [8.9, 1.73, 6.65], "O56": [0.16, 10.06, 8.44], "O57": [1.88, 4.11, 11.0], "O58": [9.65, 6.49, 0.62], "O59": [10.59, 9.57, 2.28], "O60": [4.03, 1.57, 0.29], "O61": [0.95, 2.18, 3.07], "O62": [2.92, 6.2, 7.37], "O63": [-0.2, 1.56, 8.88], "Y64": [9.75, 3.48, 7.99], "Y65": [6.03, 9.42, 4.78], "Y66": [4.6, 6.49, 3.45], "Y67": [7.4, 3.78, 4.8], "Y68": [0.33, 2.67, 10.79], "Y69": [7.76, 6.56, 2.3], "Y70": [6.23, 4.97, 9.73], "Y71": [1.86, 8.81, 9.34], "Y72": [5.47, 3.79, 1.54], "Y73": [1.27, 5.49, 8.82], "Y74": [7.63, 10.21, 7.83], "Y75": [5.14, 0.53, 1.92], "Y76": [10.67, 8.26, 7.6], "Y77": [8.28, 7.58, 10.51], "Y78": [7.5, 0.82, 10.76], "Y79": [4.35, 10.89, 8.0], "Y80": [6.79, 1.95, 7.79], "Y81": [10.51, 11.75, 7.42], "Y82": [4.1, 4.32, 6.89], "Y83": [-0.35, 5.28, 2.22], "Y84": [9.95, 8.81, 4.38], "Y85": [8.99, 4.65, -0.48], "Y86": [1.83, 1.78, 7.3], "Y87": [1.93, 6.74, 5.53], "Y88": [11.24, 8.05, 11.92], "Y89": [11.06, 2.31, 4.8], "Y90": [4.47, 7.55, 8.27], "Y91": [2.95, 5.94, 0.39], "Y92": [11.67, 0.2, 2.39], "Y93": [2.51, 8.91, 2.22], "Y94": [10.78, 11.05, 10.46], "Y95": [3.64, 2.83, 10.08], "Y96": [8.29, 11.86, 4.87], "Y97": [7.64, 6.74, 7.28], "Y98": [2.63, 3.6, 3.69], "Y99": [5.28, 8.99, 0.15], "Y100": [8.83, 2.24, 2.2], "Y101": [10.34, 5.51, 5.44], "Y102": [4.73, 1.3, 5.06], "Y103": [2.81, -0.21, 11.18], "Y104": [8.48, 10.14, 1.53], "Bi105": [1.9, -1.37, 5.56]}}, "gap_in_hse06_ev": 5.22, "gap_in_r2scan_ev": 4.22, "levels": [{"charges": "+2/+1", "above_valence_edge_in_hse06_ev": 1.82, "below_conduction_edge_in_hse06_ev": 3.4, "above_valence_edge_in_r2scan_ev": 0.91}, {"charges": "+1/0", "above_valence_edge_in_hse06_ev": 1.12, "below_conduction_edge_in_hse06_ev": 4.11, "above_valence_edge_in_r2scan_ev": 0.53}, {"charges": "0/−1", "above_valence_edge_in_hse06_ev": 4.35, "below_conduction_edge_in_hse06_ev": 0.87, "above_valence_edge_in_r2scan_ev": 3.72}, {"charges": "+2/0", "above_valence_edge_in_hse06_ev": 1.47, "below_conduction_edge_in_hse06_ev": 3.75, "above_valence_edge_in_r2scan_ev": 0.72}], "vertical_levels": [{"from_charge": "+2", "to_charge": "+1", "above_valence_edge_in_hse06_ev": 3.48, "below_conduction_edge_in_hse06_ev": 1.74}, {"from_charge": "+1", "to_charge": "+2", "above_valence_edge_in_hse06_ev": 0.16, "below_conduction_edge_in_hse06_ev": 5.06}, {"from_charge": "+1", "to_charge": "0", "above_valence_edge_in_hse06_ev": 2.26, "below_conduction_edge_in_hse06_ev": 2.96}, {"from_charge": "0", "to_charge": "+1", "above_valence_edge_in_hse06_ev": 0.1, "below_conduction_edge_in_hse06_ev": 5.13}, {"from_charge": "−1", "to_charge": "0", "above_valence_edge_in_hse06_ev": 2.99, "below_conduction_edge_in_hse06_ev": 2.24}], "u_by_charge_in_hse06_ev": {"+1": -0.71, "0": 3.24}, "gained_by_the_glass_itself_in_r2scan_ev": 0.02, "states_in_hse06": [{"charge": "+2", "unpaired_electrons": 0, "lowest_of_the_charges_tried_at_fermi_levels": "below 1.47 eV", "formation_energy_in_r2scan_ev": 5.1, "correction_included_in_hse06_ev": 0.39, "bonds_of_the_added_Bi": "O at 2.05, O at 2.08, O at 2.08, O at 2.13, O at 2.14, O at 2.26 Å", "unpaired_electrons_tried_in_either_method": [0], "starts": {"HSE06": 1, "r²SCAN": 14}, "largest_force_ev_per_angstrom": 0.02, "relaxed_positions_of_atoms_that_moved_over_0.15_angstrom": {"O2": [3.86, -0.69, 5.85], "O3": [8.48, 4.89, 6.43], "O8": [3.06, 8.15, 4.32], "O10": [1.34, 9.49, 11.4], "O12": [5.52, 11.14, 3.45], "O14": [3.13, 2.44, 5.69], "O15": [9.46, 10.46, 6.26], "O17": [6.34, 7.65, 3.88], "O19": [0.51, 8.5, 5.56], "O21": [9.21, 7.63, 6.01], "O27": [11.32, 2.63, 6.76], "O32": [11.47, 6.11, 7.03], "O35": [9.77, 6.92, 3.38], "O37": [0.73, 0.72, 0.38], "O41": [-0.59, 4.1, 9.52], "O45": [0.59, 4.91, 4.2], "O46": [1.72, 10.43, 3.52], "O48": [3.11, 0.73, 8.93], "O52": [9.44, 4.06, 3.76], "O53": [10.03, 1.08, 3.66], "O54": [0.99, -0.11, 6.3], "O55": [8.76, 1.84, 6.73], "O56": [0.09, 9.95, 8.55], "O59": [10.62, 9.72, 2.3], "O60": [3.87, 1.55, 0.19], "O61": [1.11, 2.11, 3.17], "O63": [0.05, 1.23, 9.22], "Y64": [9.63, 3.61, 7.92], "Y65": [6.02, 9.57, 4.77], "Y74": [7.77, 10.29, 7.77], "Y75": [5.13, 0.57, 1.72], "Y79": [4.5, 10.75, 7.93], "Y81": [10.66, 11.91, 7.44], "Y84": [9.98, 9.01, 4.39], "Y87": [1.82, 6.48, 5.56], "Y89": [11.09, 2.79, 4.62], "Y92": [11.75, 0.25, 2.56], "Y96": [8.4, 11.99, 4.87], "Y97": [7.57, 6.87, 7.33], "Y98": [2.79, 3.47, 3.67], "Y101": [10.09, 5.81, 5.31], "Y102": [4.9, 1.22, 4.93], "Bi105": [2.06, -1.71, 5.6]}}, {"charge": "+1", "unpaired_electrons": 1, "carriers": "on or beside the defect", "formation_energy_in_r2scan_ev": 6.02, "correction_included_in_hse06_ev": 0.14, "bonds_of_the_added_Bi": "O at 2.13, O at 2.17, O at 2.21, O at 2.21, O at 2.37 Å", "atoms_with_most_spin": [{"atom": "O19", "spin": 0.18, "from_the_added_atom_angstrom": 2.2, "bonds": "Bi at 2.21, Y at 2.31, Y at 2.43, Y at 2.48 Å"}, {"atom": "Bi105", "spin": 0.18}, {"atom": "O28", "spin": 0.18, "from_the_added_atom_angstrom": 2.4, "bonds": "Y at 2.29, Y at 2.34, Y at 2.36, Bi at 2.37 Å"}, {"atom": "O2", "spin": 0.15, "from_the_added_atom_angstrom": 2.2, "bonds": "Y at 2.18, Bi at 2.21, Y at 2.25, Y at 2.44 Å"}], "unpaired_electrons_tried_in_either_method": [1], "starts": {"HSE06": 1, "r²SCAN": 21}, "largest_force_ev_per_angstrom": 0.029, "relaxed_positions_of_atoms_that_moved_over_0.15_angstrom": {"O3": [8.46, 4.85, 6.37], "O8": [3.13, 7.97, 4.16], "O9": [7.38, 13.41, 3.52], "O12": [5.08, 10.97, 3.81], "O20": [8.11, 2.83, 9.4], "O26": [7.38, 2.76, 0.72], "O27": [11.39, 3.17, 6.8], "O32": [11.52, 6.22, 7.03], "O37": [0.77, 0.82, 0.37], "O44": [7.28, 5.52, 11.73], "O46": [1.75, 10.51, 3.45], "O50": [6.62, 11.05, 0.57], "O61": [0.99, 2.08, 3.22], "O63": [-0.07, 1.3, 9.14], "Y64": [9.63, 3.73, 7.98], "Y72": [5.43, 3.63, 1.56], "Y75": [5.02, 0.36, 2.02], "Y81": [10.46, 11.88, 7.49], "Y85": [8.87, 4.48, -0.41], "Y101": [10.21, 5.66, 5.31]}}, {"charge": "0", "unpaired_electrons": 0, "carriers": "on or beside the defect", "lowest_of_the_charges_tried_at_fermi_levels": "above 1.47 eV and below 4.35 eV", "formation_energy_in_r2scan_ev": 6.55, "bonds_of_the_added_Bi": "O at 2.15, O at 2.23, O at 2.29, O at 2.50 Å", "unpaired_electrons_tried_in_either_method": [0, 2], "starts": {"HSE06": 1, "r²SCAN": 35}, "largest_force_ev_per_angstrom": 0.007, "relaxed_positions_of_atoms_that_moved_over_0.15_angstrom": {"O2": [3.38, 0.33, 6.6], "O8": [3.11, 8.04, 4.12], "O12": [5.05, 11.0, 3.86], "O20": [8.1, 2.78, 9.44], "O22": [3.94, 9.77, 10.01], "O26": [7.34, 2.69, 0.76], "O28": [3.09, 9.16, 7.54], "O44": [7.21, 5.43, 11.79], "O48": [2.86, 0.84, 9.28], "O50": [6.61, 11.03, 0.6], "Y75": [5.03, 0.4, 2.06], "Y79": [4.32, 10.95, 8.15], "Y85": [8.84, 4.49, -0.43]}}, {"charge": "−1", "unpaired_electrons": 1, "carriers": "on or beside the defect", "lowest_of_the_charges_tried_at_fermi_levels": "above 4.35 eV", "formation_energy_in_r2scan_ev": 10.27, "correction_included_in_hse06_ev": 0.04, "bonds_of_the_added_Bi": "O at 2.25, O at 2.34, O at 2.49, O at 2.52 Å", "atoms_with_most_spin": [{"atom": "Bi105", "spin": 0.53}], "other_minima": [{"uncorrected_energy_over_this_in_hse06_ev": 0.48, "unpaired_electrons": 1}], "unpaired_electrons_tried_in_either_method": [1], "starts": {"HSE06": 2, "r²SCAN": 33}, "largest_force_ev_per_angstrom": 0.021, "relaxed_positions_of_atoms_that_moved_over_0.15_angstrom": {"O2": [3.47, 0.28, 6.56], "O8": [3.04, 7.88, 4.02], "O19": [0.44, 8.44, 5.41], "O22": [3.93, 9.75, 10.03], "O27": [11.17, 3.75, 6.5], "O28": [3.09, 9.11, 7.58], "O45": [0.75, 5.04, 4.09], "O53": [9.97, 0.94, 3.6], "O54": [0.4, 0.89, 5.99], "Y70": [6.29, 4.83, 9.68], "Y79": [4.33, 10.9, 8.16], "Y87": [1.91, 6.59, 5.44], "Y89": [11.14, 2.53, 4.74], "Bi105": [1.99, -1.48, 5.61]}}]}